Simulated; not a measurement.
{"formula": "SrNb2V2O11", "space_group": "Cm", "property": "effective masses", "method": {"name": "r²SCAN without spin–orbit coupling or phonons, as the bare bands' conductivity masses, averaged over each edge's carriers at 300 K", "program": "The DFT code and BoltzTraP2 26.3.1"}, "notes": ["A carrier's mass is the harmonic mean over directions.", "The distance to the next band is the least at one k-point, among the states within 0.1 eV of the edge.", "The remaining notes are on the crystal's structure and ground state.", "In our tests on thirteen oxides of pentavalent V, the gap in r²SCAN was from 13% narrower than the measured one to 30% wider, and more often wider."], "caution": "Some of these results are doubtful; see the notes after them.", "structure": {"cell": {"a": 9.524, "b": 5.552, "c": 9.503, "beta": 109.21}, "sites": [["Sr", "2a", 0, 0, 0], ["Nb", "2a", 0.0863, 0, 0.3896], ["Nb", "2a", 0.827, 0, 0.6116], ["V", "2a", 0.366, 0, 0.1851], ["V", "2a", 0.5735, 0, 0.8156], ["O", "2a", 0.2328, 0, 0.2717], ["O", "2a", 0.2718, 0, 1.0065], ["O", "2a", 0.5984, 0, -0.0058], ["O", "2a", 0.7466, 0, 0.7897], ["O", "2a", 0.9266, 0, 0.4685], ["O", "4b", 0.1918, 0.2505, 0.5165], ["O", "4b", 0.4746, 0.2593, 0.2262], ["O", "4b", 0.4743, 0.2592, 0.7444]], "relaxed_in": "r²SCAN", "starting_structure": "a calculated one from the Open Quantum Materials Database"}, "values": {"electron_mass_mₑ": 1.3, "electron_masses_by_direction_mₑ": {"along b": 0.76, "at 4° from a": 1.5, "at 4° from the normal to the ab plane": 4.3}, "electron_density_of_states_mass_mₑ": 1.5, "effective_density_of_conduction_states_at_300_K_per_cm3": 4.6e+19, "conduction_bottom_at": "Γ", "distance_to_the_next_conduction_band_eV": 0.03, "hole_mass_mₑ": 3.2, "hole_masses_by_direction_mₑ": {"along b": 1.7, "along a": 3.1, "normal to the ab plane": 46}, "hole_density_of_states_mass_mₑ": 4.2, "effective_density_of_valence_states_at_300_K_per_cm3": 2.1e+20, "valence_top_at": "Γ", "distance_to_the_next_valence_band_eV": 0.07}, "ground_state": {"method": "r²SCAN", "program": "dft", "energy_above_hull_meV_per_atom": 0, "magnetic_order": "none"}, "notes_on_the_results": {"on_the_method": {"known_error": "We have no test on bands as narrow as its holes', whose masses depend strongly on the functional, and whose real carriers often hop as small polarons, while in our tests the electrons' masses of 12 semiconductors were 8% off HSE06's."}}, "run_times": {"this_property": ["r²SCAN single point with band energies, 5 runs (16 atoms, 32 k-points): from 20 s (bands at 78 k-points) to 51 s (bands at 274 k-points) on 16 vCPUs (AMD EPYC), summing to 2.9 min.", "BoltzTraP2, band interpolation and Boltzmann transport (16 atoms, 7 bands, 588 irreducible k-points): 7 s on 4 vCPUs (Intel Xeon).", "Together these used 46 vCPU-minutes."]}}